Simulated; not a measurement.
{"formula": "PbAm2O2", "space_group": "I4/mmm", "property": "optical response and colour of a metal", "method": {"name": "r²SCAN", "program": "dft", "known_error": "In our tests on 21 metals, its reflectance near 633 nm missed the measured one by 4 percentage points in the median, but by 19 to 28 in copper, TiN and AuAl₂, and in an earlier test by 38 in VN."}, "notes": ["The spectrum is that of independent particles, without local fields or spin–orbit coupling. The free electrons' damping isn't calculated, but taken as 0.1 eV. The transitions between bands are smeared by 0.1 eV, and their lifetimes, which would smooth peaks and dips, are left out.", "These are the figures of the magnetic order that is given, and can change much with that order. The plasma energy and colour can be far off if the moments are false. Correlation, which makes the electrons of a narrow f band heavier, is left out, so the real plasma energies are probably lower. r²SCAN misplaces the f levels of Am, so the transitions from or to them are unreliable.", "The lowest plasmon is taken as the first energy at which ε₁ rises through zero with an ε₂ under 2, or under 5 if that zero is sharp. The strongest peak of energy loss can lie far higher. Over 8 eV ε₁ often grazes zero, so the plasmon can be many eV wide, and another zero could have counted. Its energy hasn't been tested against measurement.", "The remaining notes are on the crystal's structure and ground state.", "Nearly all the compounds of Am from which the hull is built are copies of like elements' compounds, so a missing competing phase is likelier than usual.", "A partly filled 5f shell has several states in r²SCAN, and a calculation can end in one that is up to 0.1 eV per atom above the lowest, with another gap and another ranking of the magnetic orders. In our tests, r²SCAN's volumes for metals with moments on americium ran from 4 to 15% too large. In our tests against measurement, r²SCAN bound trivalent americium too weakly, by about 0.8 eV for each Am atom, and tetravalent by 0.4. So it can make americium divalent where it really isn't.", "The ground state's moments on americium are the spins alone, without the orbital moments that spin–orbit coupling brings. In trivalent americium, the usual kind, the orbital moment cancels the spin, so americium may really have no moment.", "DFT can miss strong correlation in the 5f bands of americium, so the real states at the Fermi level may be quite different.", "Without a U, r²SCAN can turn an insulating oxide or halide with moments into a metal.", "r²SCAN can give a metal moments that are too large, or that the real one lacks, and can choose the wrong order."], "structure": {"cell": {"a": 3.916, "c": 14.128}, "sites": [["Pb", "2a", 0, 0, 0], ["Am", "4e", 0, 0, 0.3348], ["O", "4d", 0, 0.5, 0.25]], "relaxed_in": "r²SCAN", "starting_structure": "a guess, made by putting other elements into another crystal's structure, with its cell estimated from like compounds, by learned potentials and a fit to DFT's volumes"}, "values": {"unscreened_plasma_energy_of_free_electrons_eV": 3.73, "least_unscreened_plasma_energy_over_polarisations_eV": 0.57, "polarisation_of_plasmon_and_onset": "across c", "lowest_plasmon_eV": 14.55, "interband_onset_eV": null, "reflectance_percent": {"450 nm": 23, "550 nm": 50, "633 nm": 56, "650 nm": 56}, "permittivity_at_633_nm": {"ε1": -4.5, "ε2": 3.7}, "dip_in_reflectance": {"wavelength_nm": 400, "reflectance_percent": 14}, "interband_ε2": {"0.5 eV": 34, "0.75 eV": 33, "1 eV": 26, "1.25 eV": 16, "1.5 eV": 10, "2 eV": 3.2, "3 eV": 1.6, "5 eV": 4.9}, "plasmonic_quality_−ε1/ε2_at_633_nm": 1.2, "colour_CIELAB": {"L*": 74, "a*": 0, "b*": 34, "C*": 34}, "sunlight_absorbed_by_an_opaque_piece_percent": 46, "daylight_through_a_10_nm_film_percent": 70, "width_of_hyperbolic_range_eV": 0.33, "absorption_of_a_small_sphere_in_water_um2_per_um3": {"400 to 700 nm": 35, "700 to 1350 nm": 8.4}, "mean_interband_ε2_from_800_to_2500_nm": 24}, "ground_state": {"method": "r²SCAN", "program": "dft", "energy_above_hull_meV_per_atom": 11, "magnetic_order": "ferromagnetic"}, "notes_on_the_results": {"notes": ["The DFT code found the electrons' ground state again for the spectrum, with its own PAW datasets, at the structure that an earlier build had relaxed. The spectrum's ε₁ includes, at each photon energy, the part from the empty bands above those that are summed, and from the atoms' cores where their datasets allow that.", "A reflectance is a flat surface's at normal incidence, and the colour is that of its mirror reflection in daylight. They and ε are means over polarisations. The film is free-standing, and the sunlight is AM1.5G. The sphere is far smaller than the wavelength, and a value for a range is a mean over photon energy. The dip is the lowest clear local minimum from 390 to 750 nm, and its place is only rough.", "The crystal is so anisotropic that the film is calculated from the whole tensor of ε, and not from its mean. The film's value is the daylight that passes through flat grains which are much wider than the wavelength, averaged over all their orientations, for unpolarised light that falls face on. A single crystal 10 nm thick would pass 62 to 77%, depending on its orientation. A film whose grains are far smaller than its thickness would pass 70%, by Bruggeman's effective medium. We haven't tested either model of the grains against a measured film, and grains of a size between them can give a value outside both.", "The free electrons' plasma energy is 3.73 eV (4.6 across c and 0.6 along c). The plasmon is given for light polarised across c, where the crystal conducts best. That polarisation's ε₁ first rises through zero at 2.85 eV, but with an ε₂ of 2.1 that is too damped to count as a plasmon. With such a loss a zero counts only if its width is under a fifth of its energy, and this one's width is 0.79 eV. The lowest zero that is sharp, or has little loss, is the plasmon at 14.55 eV. By axis, the lowest plasmons are: none under 8 eV (a zero at 2.85 eV is too damped) across c and 7.61 eV (a zero at 1.76 eV is too damped) along c.", "Up to 8 eV, the mean ε₂ of the transitions between bands has 5 peaks, of which the lowest in energy and the most prominent are 34 at 0.5 eV, 8.7 at 3.7 eV, 6.8 at 4.6 eV and 3.6 at 7.3 eV. For light polarised across c, the ε₂ of the transitions between bands is already over 1 at 0.3 eV, the lowest energy that is looked at, so no onset is given. A clear window, in which it stays under 1 just above the plasmon, is looked for only where the plasmon lies under 5 eV.", "At 633 nm, by axis, ε is −7.5 + 4.0i across c and 1.4 + 3.3i along c. Depending on the polarisation, it reflects 74% across c and 18% along c, a contrast of 56 points.", "Between 0.5 and 5 eV, a small sphere of it in water absorbs with its most prominent peak at 2.30 eV, where its cross-section for each volume is 90 μm² per μm³ and ε is −3.2 + 1.8i for the polarisation that absorbs most. The sphere's plasmon needs ε₁ near −3.5 and a small ε₂.", "From 2.08 eV to 2.41 eV the crystal is hyperbolic: ε₁ is negative for one polarisation and positive for another, and in both larger in size than ε₂. The loss matters least at 2.26 eV, where ε is −3.7 + 2.0i across c and 3.4 + 1.8i along c. Its lower end is set by the positive ε₁, and just beyond it ε is 2.1 + 2.2i along c. Its upper end is set by the negative ε₁, and just beyond it ε is −1.7 + 1.8i across c.", "The remaining notes are on the crystal's structure and ground state.", "Spin–orbit coupling takes the ground state's density of states at the Fermi level from 0.77 to 1.26 per eV per atom. So large a change may come from a sharp peak, and is then unreliable. The coupling's change in the states at the Fermi level is only rough, above all near a band's edge, since its tetrahedra aren't corrected for the bands' curvature."]}, "run_times": {"this_property": ["r²SCAN single point with independent-particle optics (5 atoms, 800 k-points, 56 empty bands, k·p interpolation between 400 of the k-points, spin-polarised): 93 s on 16 vCPUs (Intel Xeon)."]}}